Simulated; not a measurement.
{"formula": "NiB", "space_group": "Cmcm", "property": "relaxed structure and ground state", "method": {"name": "r²SCAN+D3", "program": "dft", "in_general": "The crystal is relaxed with density functional theory in a plane-wave PAW code, using r²SCAN+D3, with spin. That is r²SCAN, a meta-GGA functional, with the D3(BJ) correction for dispersion forces. DFT starts from a learned potential's guess (PET-MAD or PET-OMat) where that lies near the starting structure, and from the starting structure too where the guess goes far. A few collinear magnetic orders are tried wherever a moment survives, and the relaxation keeps the starting symmetry unless such an order lowers it. All this is at 0 K, for perfectly ordered crystals, without zero-point energy, spin–orbit coupling or a Hubbard U. D3 adds an attraction between pairs of atoms, whose strength goes by their elements and their numbers of neighbours. It is used with Becke–Johnson damping and without its three-body term. D4 has one, but its pair terms differ too, since they depend on charges and have other fitted numbers. In the binding between layers, chains or molecules, that difference outweighed the triples in about half of 38 crystals that we compared. For some elements the pairs' strength can change abruptly with the number of neighbours, which put steps of up to 75 meV per atom in the energies of their measured crystals as we scaled the cells. Such steps turned up with Cr, Mn, Fe, Co, Ni, Ge, Mo, Tc, Ru, Pd, In, Sn, W, Re, Tl and Pb, though seldom with some of them."}, "notes": ["The dispersion term of r²SCAN+D3 can change abruptly with an atom's number of neighbours. As we scaled measured crystals' cells, this put steps of up to 15 meV per atom in the energies of some with Ni. We didn't check this crystal or its elements' references for such a step. One could make its cell and energy wrong."], "values": {"volume_Å3_per_atom": 7.79, "density_g_per_cm3": 7.4, "formation_energy_eV_per_atom": -0.263, "band_gap_eV": 0.0, "magnetic_order": "none"}, "structure": {"cell": {"a": 2.899, "b": 7.285, "c": 2.952}, "sites": [["Ni", "4c", 0, 0.1468, 0.25], ["B", "4c", 0, 0.4318, 0.25]], "relaxed_in": "r²SCAN+D3", "starting_structure": "a measured one from the Crystallography Open Database", "before_relaxation": {"space_group": "Cmcm", "cell": {"a": 2.925, "b": 7.396, "c": 2.966}, "sites": [["Ni", "4c", 0, 0.146, 0.25], ["B", "4c", 0, 0.44, 0.25]]}}, "measured": ["Measured at an unlisted temperature: a = 2.925 Å, b = 7.396 Å and c = 2.966 Å (Wyckoff, Crystal Structures, volume 1, 1963; COD 9008947). The relaxed volume is 2.8% smaller. In the measured cell, the relaxed fractional coordinates put every atom within 0.07 Å of its measured place."], "notes_on_the_results": {"notes": ["Relaxed NiB: space group Cmcm, 4 atoms in the primitive cell, 7.79 Å³ per atom, 7.40 g/cm³", "Neighbours: Ni has 7 B (1 at 2.08, 2 at 2.13 and 4 at 2.15 Å) and 6 Ni (4 at 2.56 and 2 at 2.60 Å). B has 2 B at 1.78 Å (112° apart) and 7 Ni (1 at 2.08, 2 at 2.13 and 4 at 2.15 Å).", "Formation energy: −0.263 eV per atom, from ferromagnetic fcc Ni (space group Fm-3m) and α-rhombohedral B (space group R-3m).", "Magnetism: no moments. No lower state came from starting with parallel spins.", "Band gap (r²SCAN+D3): none, so it is a metal. The density of states at the Fermi level, averaged over about 0.1 eV, is 0.26 per eV per atom."]}, "run_times": {"this_calculation": ["r²SCAN+D3 single point, 4 runs (4 atoms): from 9 s (972 k-points, light settings) to 15 s (972 k-points, spin-polarised, light settings) on 4 vCPUs (AMD EPYC), summing to 43 s.", "r²SCAN+D3 relaxation (4 atoms, 1,200 k-points, 7 steps): 24 s on 4 vCPUs (AMD EPYC).", "r²SCAN+D3 relaxation (4 atoms, 6,600 k-points, 11 steps): 30 s on 16 vCPUs (Intel Xeon).", "r²SCAN+D3 single point with band energies (4 atoms, 1,440 k-points, bands at 1,042 k-points): 15 s on 4 vCPUs (AMD EPYC).", "s-dftd3, D3 dispersion energies at several volumes (4 atoms): 1 s on 4 vCPUs (AMD EPYC).", "Together these used 14 vCPU-minutes."]}}